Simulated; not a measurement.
{"formula": "C7H2F5NO", "space_group": "P2_1/c", "property": "orbital make-up of the electronic states", "method": {"name": "r²SCAN+rVV10, with Löwdin's projections of the states", "program": "our DFT code", "known_error": "In our tests on 61 crystals, our DFT code and VASP agreed within 0.05 eV on a centre and 1 point on a share nine times in ten, but another choice of orbitals often changes a share by 10 to 60% of itself, and typically moves a centre by 0.1 eV, or by 0.3 for an early metal's d and 0.7 for a metal's p."}, "notes": ["Our DFT code projects the states on free atoms' orbitals, made orthogonal by Löwdin's method, and our own script averages over energy, so counts and shares are approximate.", "A shell's centre is the mean energy of the middle 80% of its filled states, over all its element's atoms, and its marks are the means around their 10% and 90% points. Its count includes its share of the bonds, so a formally empty shell has one too.", "Energies are from the valence-band top, and states are counted down to −12 eV. A shell may have gaps between its marks, so its centre is a mean and needn't be a level. Weight in a distant band can pull a mark far out, and the centre too.", "The shares of the highest filled and the lowest empty state are means over any states that are degenerate with them. Those within 0.3 eV can differ, since a flatter band nearby can outweigh that state.", "The rest of the states lies in shells that aren't named, such as most elements' outer s, or in no orbital, as between the atoms.", "The remaining notes are on the crystal's structure and ground state.", "In a crystal of molecules, the gap in r²SCAN+rVV10 was typically 35 to 45% narrower than by G₀W₀ in our tests."], "caution": "Some of these results are doubtful; see the notes after them.", "structure": {"cell": {"a": 12.431, "b": 6.066, "c": 9.477, "beta": 101.79}, "sites": [["C", "4e", 0.116, 0.2218, 0.47], ["C", "4e", 0.2033, 0.1185, 0.9492], ["C", "4e", 0.2108, 0.5876, 0.5158], ["C", "4e", 0.2855, 0.1725, 0.8747], ["C", "4e", 0.2953, 0.7327, 0.5082], ["C", "4e", 0.3722, 0.0316, 0.8689], ["C", "4e", 0.3765, 0.673, 0.4348], ["H", "4e", 0.0121, -0.0127, 0.3712], ["H", "4e", 0.0885, 0.1263, 0.259], ["O", "4e", 0.0906, 0.2086, 0.5898], ["N", "4e", 0.0717, 0.0976, 0.358], ["F", "4e", 0.1357, 0.6535, 0.5891], ["F", "4e", 0.2861, 0.1327, 0.3094], ["F", "4e", 0.2999, 0.5714, 0.0725], ["F", "4e", 0.4512, 0.0915, 0.8011], ["F", "4e", 0.4586, 0.6903, 0.9293]], "relaxed_in": "r²SCAN+rVV10", "starting_structure": "a measured one from the Crystallography Open Database"}, "values": {"filled_shells": {"C 2p": {"electrons_per_atom": 2.3, "centre_eV": -5.74, "lower_mark_eV": -10.3, "upper_mark_eV": -0.4}, "H 1s": {"electrons_per_atom": 0.5, "centre_eV": -7.46, "lower_mark_eV": -9.9, "upper_mark_eV": -4.4}, "O 2p": {"electrons_per_atom": 4.7, "centre_eV": -2.61, "lower_mark_eV": -6.6, "upper_mark_eV": -0.4}, "N 2p": {"electrons_per_atom": 4.1, "centre_eV": -4.93, "lower_mark_eV": -9.2, "upper_mark_eV": -0.6}, "F 2p": {"electrons_per_atom": 5.3, "centre_eV": -5.98, "lower_mark_eV": -9.3, "upper_mark_eV": -3.2}}, "shares_within_0.3_eV_of_the_valence_band_top_percent": {"C 2p": 69, "F 2p": 25, "O 2p": 3, "N 2p": 1, "the rest": 1}, "shares_within_0.3_eV_of_the_conduction_band_bottom_percent": {"C 2p": 74, "O 2p": 8, "N 2p": 7, "F 2p": 5, "the rest": 5}, "shares_of_the_highest_filled_state_percent": {"C 2p": 68, "F 2p": 25, "N 2p": 4, "O 2p": 3, "the rest": 2}, "shares_of_the_lowest_empty_state_percent": {"C 2p": 65, "O 2p": 8, "N 2p": 7, "F 2p": 6, "the rest": 14}}, "ground_state": {"method": "r²SCAN+rVV10", "program": "our DFT code", "energy_above_hull_meV_per_atom": 276, "magnetic_order": "none"}, "notes_on_the_results": {"notes": ["What a shell has below the lowest energy that is counted, as in the 2s bands of N, O and F, is left out, so its count can be short. That limit may run through a band here, so the marks and centres of C 2p may depend on it.", "The remaining notes are on the crystal's structure and ground state.", "Its volume ends 6% smaller than in the measured structure from which it began. The calculation leaves out thermal and zero-point expansion."]}, "run_times": {"this_property": ["Our DFT code, r²SCAN+rVV10 single point with density of states (64 atoms, 36 k-points, 270-point k-mesh for the density of states): 59 s on 16 vCPUs (AMD EPYC)."]}}